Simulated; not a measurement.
{"material": "amorphous SiO₂/largely crystalline HfO₂ with an oxide layer of 75% Dy and 25% Tl", "family": "dipole layers between amorphous silica and largely crystalline hafnia", "design": {"dopant": "Tl", "codopant": "Dy", "share": 75}, "added_cations_1e14_per_cm2": {"Dy": 5.44, "Tl": 1.81}, "method": "Learned potentials made this structure. NEP89 quenched the two films, and PET-MAD relaxed them, and then, with every mass set to 25 u, melted the middle of the stack at 5000 K, held it at 3200 K for 4.5 ps, cooled it to 1400 K in 9 ps and then to 100 K, and relaxed it. r²SCAN in our DFT code at 500 eV (PAW, Γ point, dipole correction) then relaxed it for up to 12 steps, towards 0.12 eV/Å. Atoms tagged 0 stayed where the potentials put them, and those tagged 2 moved as one body. The undoped stacks' and crystalline oxides' values were calculated beforehand in our DFT code, with the same PAW files. A threshold shift is the vacuum step of a blank, which is the same stack with a layer of HfO₂, less this stack's. The learned potential is poor for open 4f shells, so it melted Y in place of Dy, and only the DFT relaxation tells the two apart. There Dy is trivalent, with its 4f electrons held in the core, so their levels are left out of the gap.", "check_against_measurements": "This method missed its check: for six elements, differences between mean shifts were 0.32 V off, where 0.25 was allowed and predicting no change gives 0.44. That supports a large change's direction, and not its size. The other quantities are unchecked. Measured with Dy alone, in other stacks: about −0.25 V from a 1 nm cap, of which an unknown share reached the interface (Van Elshocht et al., Journal of Vacuum Science and Technology B 27, 209, 2009). No measured shift was compared for Tl.", "limits": "There is no silicon channel, gate metal or fixed charge, and the layer was put at the interface by hand. The potentials have no explicit long-range electrostatics. PET-MAD's energies favour large dipoles more than r²SCAN's do, so it probably exaggerates differences between layers. The slab's free faces can set its gap. The melt's height is fixed by an assumed volume for each oxide, which the added thickness mostly repeats.", "note": "This is one small glass. Its step scatters from glass to glass by 0.6 to 1.2 V, depending on the layer, so only the mean of many is a prediction. A state's shares are as our DFT code divides it among the atoms, and another division would give other shares.", "caution": "Some of these results are doubtful; see the notes after them.", "zero_of_the_shifts": "The blank only adds HfO₂ to HfO₂, which should shift nothing, yet its vacuum step lies 0.26 ± 0.05 V from that of the stack with no layer, for an unknown cause. So the zero of these shifts is unsure by about that much, and those from the blank were mostly more negative than the measured ones.", "threshold_shift_of_all_cells_V": {"mean": -0.504, "standard_error": 0.078, "cells": 124, "mean_from_the_stack_with_no_layer": -0.222}, "r2SCAN": {"vacuum_step_hafnia_less_silica_eV": -0.765, "slab_gap_eV": 4.492, "highest_filled_state_shares": {"Si": 0.0, "O": 0.9, "Hf": 0.03, "Tl": 0.05, "Dy": 0.01}, "lowest_empty_state_shares": {"Si": 0.01, "O": 0.44, "Hf": 0.22, "Tl": 0.25, "Dy": 0.08}, "threshold_shift_V": -1.257, "largest_force_left_eV_per_angstrom": 0.601, "dopants": {"Dy": {"effective_coordination_number": 5.23, "oxygen_bond_angstrom": 2.262, "share_of_its_oxygens_on_Si": 0.54, "share_of_its_oxygens_on_Hf": 0.67}, "Tl": {"effective_coordination_number": 4.59, "oxygen_bond_angstrom": 2.783, "share_of_its_oxygens_on_Si": 0.6, "share_of_its_oxygens_on_Hf": 0.7}}, "Si_O_Si_bridges": 40, "oxygens_on_one_Si": 16, "O_O_bonds": 0}, "structure_from_the_learned_potentials": {"cell_angstrom": [10.5, 10.5, 29.0], "elements": "Si O Si O Si O Si Si O O O Si O Si O O O Si O O O O Si O Si O O O O Si O O O O O O Si Si Si Si Si O O O O O Si O O O O O O O O O Si O O O Si Si O O O Si O Si O O Si Si O O Hf Hf O O Hf O Hf O O O O Hf Hf O Hf O Hf O O Hf O O O O O Hf O Hf O O O O Hf O O O O Hf O O Hf O O Hf Hf O O Hf O Hf Hf O Hf O O O Hf O O O Hf O O O O O O Hf Hf O Tl O Tl Dy O O O Dy O O O Dy O O Dy O Dy Dy", "tags": "010100001111110111111101100110010010111010000111100000100001010011010010121221122121122112221112211121211111221211112211122212121221221222121222111111111111111111", "positions_angstrom": [[3.743, 9.258, 7.269], [4.441, 3.842, 10.93], [0.996, 9.025, 6.427], [3.278, 1.551, 10.598], [5.669, 6.847, 7.435], [3.729, 0.395, 7.482], [1.188, 6.043, 6.108], [9.689, 3.949, 5.876], [9.833, 9.057, 12.142], [3.5, 5.688, 12.748], [5.057, 0.241, 13.114], [8.719, 1.271, 9.274], [1.049, 7.741, 10.33], [10.16, 3.267, 10.806], [6.398, 7.084, 8.86], [2.769, 9.478, 15.232], [3.559, 3.084, 13.416], [8.718, 5.334, 12.285], [0.249, 4.445, 9.849], [9.008, 10.499, 10.182], [9.889, 6.47, 12.054], [9.575, 3.947, 12.133], [3.985, 4.706, 6.229], [7.319, 10.158, 12.128], [1.906, 0.992, 11.235], [5.349, 4.508, 5.303], [6.988, 3.467, 7.137], [8.85, 2.62, 10.115], [5.644, 7.922, 13.674], [10.188, 5.199, 8.542], [9.614, 4.097, 7.504], [3.101, 6.725, 15.414], [8.946, 6.193, 8.826], [3.477, 3.138, 6.467], [5.637, 4.642, 13.229], [4.702, 2.614, 8.549], [4.218, 4.241, 12.5], [9.453, 10.014, 16.328], [4.592, 2.4, 10.198], [4.295, 1.884, 7.165], [6.3, 0.976, 12.344], [2.595, 9.152, 6.119], [4.532, 5.652, 7.479], [8.241, 4.316, 5.171], [0.747, 9.041, 8.038], [0.755, 2.125, 11.088], [0.359, 7.728, 11.823], [8.001, 8.142, 10.5], [1.421, 7.925, 12.99], [8.18, 1.117, 6.133], [0.695, 7.567, 5.76], [9.844, 1.242, 8.142], [0.072, 10.287, 5.939], [0.232, 5.026, 5.29], [1.63, 10.205, 10.272], [2.716, 5.594, 5.704], [6.854, 4.629, 5.985], [5.634, 1.477, 6.352], [7.288, 1.22, 8.543], [5.837, 1.581, 10.888], [9.772, 1.103, 6.491], [8.49, 9.459, 11.268], [5.046, 8.304, 6.932], [3.22, 8.6, 8.662], [7.652, 5.644, 11.036], [7.728, 6.713, 9.787], [6.85, 6.189, 6.495], [1.692, 8.888, 9.342], [0.929, 5.877, 7.719], [10.278, 2.436, 5.692], [3.248, 8.203, 16.17], [7.044, 1.832, 7.047], [4.321, 10.112, 18.218], [3.112, 3.193, 21.816], [0.84, 1.775, 17.408], [1.863, 6.685, 23.403], [5.967, 4.939, 23.827], [5.321, 1.133, 15.682], [3.028, 10.104, 19.661], [0.717, 4.936, 23.829], [1.864, 3.187, 23.403], [3.979, 1.482, 20.074], [8.362, 3.186, 21.817], [9.405, 10.08, 17.972], [4.416, 3.561, 18.053], [9.775, 8.435, 22.299], [7.114, 3.187, 23.403], [4.202, 5.027, 20.302], [0.468, 8.584, 18.393], [0.719, 8.436, 23.823], [4.526, 8.439, 22.298], [5.641, 10.189, 22.013], [2.209, 5.287, 18.692], [3.264, 3.35, 19.715], [0.058, 8.791, 16.214], [0.719, 1.438, 23.826], [8.361, 6.69, 21.816], [7.026, 1.56, 19.524], [10.031, 6.68, 18.269], [8.125, 10.238, 19.618], [3.16, 4.941, 23.775], [8.312, 6.724, 19.583], [0.389, 6.684, 22.013], [1.802, 8.357, 19.919], [4.38, 8.462, 20.124], [1.48, 2.938, 19.0], [4.766, 6.304, 14.214], [9.59, 8.516, 20.048], [0.392, 3.188, 22.012], [3.11, 10.186, 21.815], [7.152, 6.828, 17.863], [9.776, 4.935, 22.3], [8.244, 9.768, 15.347], [9.647, 4.882, 20.159], [5.678, 8.444, 18.367], [7.018, 2.01, 13.315], [8.411, 1.441, 23.774], [1.862, 10.186, 23.4], [0.288, 4.735, 18.408], [9.464, 1.346, 20.227], [6.854, 10.034, 17.902], [9.776, 1.438, 22.299], [5.968, 1.437, 23.828], [7.112, 6.688, 23.402], [8.372, 3.029, 19.666], [3.161, 8.437, 23.773], [3.192, 6.777, 19.65], [3.16, 1.439, 23.768], [7.086, 8.404, 19.894], [8.408, 4.938, 23.771], [4.526, 4.939, 22.299], [2.387, 8.018, 17.549], [8.411, 8.438, 23.775], [8.36, 10.189, 21.817], [6.061, 5.032, 17.817], [5.64, 3.188, 22.014], [3.111, 6.688, 21.816], [5.969, 8.44, 23.826], [5.261, 5.083, 15.807], [0.387, 10.186, 22.013], [9.646, 3.024, 18.066], [4.528, 1.437, 22.297], [7.114, 10.188, 23.404], [5.64, 6.69, 22.012], [10.267, 6.254, 15.083], [2.419, 2.241, 16.308], [4.406, 8.601, 11.629], [2.985, 4.541, 16.52], [8.151, 5.237, 13.782], [6.946, 3.403, 17.016], [4.629, 6.56, 18.269], [3.496, 1.255, 14.498], [1.956, 0.534, 12.801], [10.353, 0.81, 15.847], [4.895, 8.385, 16.323], [5.584, 1.453, 17.802], [7.21, 4.82, 19.5], [1.441, 0.111, 18.451], [0.868, 9.604, 14.145], [0.831, 4.472, 16.517], [6.148, 9.69, 14.939], [6.879, 3.611, 14.726]]}, "structure_after_r2SCAN": {"cell_angstrom": [10.5, 10.5, 29.0], "elements": "Si O Si O Si O Si Si O O O Si O Si O O O Si O O O O Si O Si O O O O Si O O O O O O Si Si Si Si Si O O O O O Si O O O O O O O O O Si O O O Si Si O O O Si O Si O O Si Si O O Hf Hf O O Hf O Hf O O O O Hf Hf O Hf O Hf O O Hf O O O O O Hf O Hf O O O O Hf O O O O Hf O O Hf O O Hf Hf O O Hf O Hf Hf O Hf O O O Hf O O O Hf O O O O O O Hf Hf O Tl O Tl Dy O O O Dy O O O Dy O O Dy O Dy Dy", "tags": "010100001111110111111101100110010010111010000111100000100001010011010010121221122121122112221112211121211111221211112211122212121221221222121222111111111111111111", "positions_angstrom": [[3.743, 9.258, 7.269], [4.337, 3.855, 10.923], [0.996, 9.025, 6.427], [3.385, 1.489, 10.475], [5.669, 6.847, 7.435], [3.729, 0.395, 7.482], [1.188, 6.043, 6.108], [9.689, 3.949, 5.876], [9.905, 9.022, 12.063], [4.359, 5.978, 12.536], [5.251, 0.506, 13.011], [8.726, 1.218, 9.268], [1.069, 7.717, 10.274], [10.153, 3.252, 10.852], [6.398, 7.084, 8.86], [3.178, 9.546, 14.843], [3.348, 3.555, 13.491], [8.661, 5.375, 12.188], [0.193, 4.432, 9.864], [9.073, 10.371, 10.037], [9.867, 6.44, 11.92], [9.492, 3.96, 12.156], [3.985, 4.706, 6.229], [7.395, 10.239, 11.955], [1.995, 1.039, 11.135], [5.349, 4.508, 5.303], [6.988, 3.467, 7.137], [8.874, 2.507, 10.199], [6.354, 8.103, 13.494], [10.188, 5.199, 8.542], [9.614, 4.097, 7.504], [3.989, 6.844, 15.015], [8.946, 6.193, 8.826], [3.477, 3.138, 6.467], [5.816, 4.09, 13.237], [4.702, 2.614, 8.549], [4.39, 4.338, 12.477], [9.83, 10.288, 15.888], [4.638, 2.456, 10.173], [4.295, 1.884, 7.165], [6.526, 1.127, 12.211], [2.595, 9.152, 6.119], [4.532, 5.652, 7.479], [8.241, 4.316, 5.171], [0.747, 9.041, 8.038], [0.839, 2.183, 11.073], [0.375, 7.669, 11.76], [7.995, 8.094, 10.519], [1.465, 7.774, 12.904], [8.18, 1.117, 6.133], [0.695, 7.567, 5.76], [9.844, 1.242, 8.142], [0.072, 10.287, 5.939], [0.232, 5.026, 5.29], [1.612, 10.223, 10.251], [2.716, 5.594, 5.704], [6.854, 4.629, 5.985], [5.634, 1.477, 6.352], [7.288, 1.22, 8.543], [5.991, 1.813, 10.831], [9.772, 1.103, 6.491], [8.557, 9.42, 11.206], [5.046, 8.304, 6.932], [3.22, 8.6, 8.662], [7.591, 5.593, 10.944], [7.72, 6.707, 9.754], [6.85, 6.189, 6.495], [1.702, 8.891, 9.332], [0.929, 5.877, 7.719], [10.278, 2.436, 5.692], [3.798, 8.294, 15.766], [7.044, 1.832, 7.047], [4.678, 10.443, 17.727], [3.626, 3.61, 21.283], [0.979, 1.948, 17.115], [2.377, 7.102, 22.87], [6.48, 5.357, 23.294], [5.654, 1.781, 15.418], [3.455, 10.499, 19.199], [1.23, 5.353, 23.296], [2.377, 3.605, 22.87], [4.377, 1.913, 19.506], [8.875, 3.604, 21.284], [9.85, 10.604, 17.49], [4.569, 3.937, 17.463], [10.289, 8.852, 21.766], [7.627, 3.605, 22.87], [4.901, 5.359, 19.664], [0.926, 8.909, 17.988], [1.232, 8.853, 23.29], [5.039, 8.857, 21.765], [6.154, 10.606, 21.48], [2.406, 5.6, 18.984], [3.559, 3.823, 19.204], [0.422, 9.034, 15.894], [1.232, 1.855, 23.293], [8.874, 7.108, 21.283], [7.405, 1.835, 19.323], [10.417, 7.049, 17.84], [8.578, 10.665, 19.171], [3.673, 5.358, 23.242], [8.758, 7.087, 19.134], [0.903, 7.101, 21.48], [2.28, 8.742, 19.47], [4.852, 8.876, 19.648], [1.829, 3.241, 18.447], [5.831, 6.31, 13.951], [10.083, 8.949, 19.564], [0.905, 3.605, 21.48], [3.623, 10.604, 21.282], [7.512, 7.147, 17.489], [10.29, 5.353, 21.767], [8.664, 9.826, 14.941], [10.051, 5.23, 19.631], [6.151, 8.83, 17.948], [7.435, 1.91, 13.242], [8.924, 1.858, 23.241], [2.376, 10.603, 22.867], [0.755, 5.076, 17.954], [9.948, 1.805, 19.599], [7.252, 10.468, 17.423], [10.29, 1.855, 21.766], [6.481, 1.855, 23.295], [7.625, 7.106, 22.869], [8.648, 3.446, 19.056], [3.674, 8.855, 23.24], [3.598, 7.19, 19.155], [3.674, 1.857, 23.235], [7.579, 8.825, 19.432], [8.921, 5.356, 23.238], [5.039, 5.356, 21.766], [2.802, 8.128, 17.089], [8.925, 8.856, 23.242], [8.874, 10.606, 21.284], [6.243, 5.381, 17.749], [6.153, 3.605, 21.481], [3.624, 7.105, 21.283], [6.482, 8.858, 23.293], [6.085, 5.263, 15.656], [0.901, 10.604, 21.48], [10.015, 3.463, 17.434], [5.042, 1.855, 21.764], [7.628, 10.605, 22.871], [6.153, 7.107, 21.479], [9.786, 6.735, 15.245], [2.514, 2.43, 15.931], [4.515, 8.532, 11.731], [3.33, 4.598, 15.596], [7.894, 5.525, 13.593], [7.35, 3.572, 17.342], [4.998, 7.023, 17.774], [3.682, 1.42, 14.358], [2.218, 0.663, 12.69], [10.716, 1.021, 15.311], [5.372, 8.778, 15.964], [5.878, 1.795, 17.665], [7.624, 5.303, 19.255], [1.837, 0.362, 18.038], [1.234, 9.632, 13.883], [1.442, 5.255, 16.12], [6.58, 10.014, 14.636], [7.134, 3.383, 14.834]]}, "notes_on_the_results": {"known_limit": "Where our DFT code holds a lanthanide's 4f shell in the core, it uses pslibrary's PAW files with an added f projector. That projector was set by agreement with VASP, so a repeat in VASP isn't wholly independent. "}, "run_times": ["melt and quench of 2 cells with the learned potential PET-MAD, 64 runs (162 atoms): 2,609 to 7,715 s each on 4 vCPUs (AMD EPYC, Intel Xeon).", "r²SCAN relaxation in our DFT code, 124 runs (162 atoms): 99 to 851 s each on 16 vCPUs (AMD EPYC, Intel Xeon).", "HSE06 single point in our DFT code, 4 runs (162 atoms): 441 to 795 s each on 16 vCPUs (AMD EPYC, Intel Xeon)."]}